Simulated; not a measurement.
{"formula": "Sr4SeS3", "space_group": "C2/m", "property": "electronic permittivity and Born charges", "method": {"name": "HSE06 perturbation theory, with the ions held, on the structure from r²SCAN+rVV10", "program": "dft", "known_error": "In our tests of HSE06 on 19 crystals without moments, the electronic permittivity was typically 2% from the measured one, and at worst 35% too low."}, "notes": ["The indices and the reflectance, at normal incidence, hold well below the gap and above the vibrations, and the polarisability is by Clausius and Mossotti's relation. A single permittivity is a mean over directions, and the single index and the reflectance follow from the mean electronic permittivity. The principal indices are listed lowest first, and the birefringence is their spread.", "Tensors have x along a and y in the plane of a and b, and a Born tensor is that of the atom at its site's listed position, with a row for each direction of the field. An element's sites are numbered in the structure's order.", "The structure's stability wasn't tested in HSE06.", "The remaining notes are on the crystal's structure and ground state.", "The gap in r²SCAN+rVV10 is typically 20 to 30% too narrow, by our tests."], "structure": {"cell": {"a": 14.241, "b": 4.293, "c": 7.44, "beta": 100.04}, "sites": [["Sr", "4i", 0.1255, 0, 0.3804], ["Sr", "4i", 0.3714, 0, 0.129], ["Se", "2a", 0, 0, 0], ["S", "2d", 0, 0.5, 0.5], ["S", "4i", 0.2514, 0, 0.7491]], "relaxed_in": "r²SCAN+rVV10", "starting_structure": "a calculated one from the Materials Project"}, "values": {"electronic_permittivity": 4.33, "refractive_index": 2.08, "principal_refractive_indices": [2.081, 2.081, 2.083], "birefringence": 0.001, "reflectance_below_the_gap": 0.123, "electronic_polarisability_Å3_per_formula_unit": 28.1, "electronic_permittivity_tensor": [[4.33, 0, 0], [0, 4.34, 0], [0, 0, 4.33]], "born_charges_e": [{"site": "Sr1", "mean": 2.37, "tensor": [[2.35, 0, 0.01], [0, 2.35, 0], [0.02, 0, 2.39]]}, {"site": "Sr2", "mean": 2.35, "tensor": [[2.37, 0, -0.02], [0, 2.36, 0], [-0.02, 0, 2.32]]}, {"site": "Se", "mean": -2.25, "tensor": [[-2.25, 0, 0.01], [0, -2.26, 0], [0.02, 0, -2.24]]}, {"site": "S1", "mean": -2.39, "tensor": [[-2.37, 0, 0], [0, -2.39, 0], [-0.01, 0, -2.42]]}, {"site": "S2", "mean": -2.4, "tensor": [[-2.41, 0, 0], [0, -2.39, 0], [0, 0, -2.39]]}]}, "ground_state": {"method": "r²SCAN+rVV10", "program": "dft", "energy_above_hull_meV_per_atom": 5, "magnetic_order": "none"}, "run_times": {"this_property": ["HSE06 single point (8 atoms, 12 k-points): 11 s on 16 vCPUs (AMD EPYC).", "HSE06 DFPT permittivity and Born charges with their ground state (8 atoms, 12 k-points, further k-points of its own for the field's response): 71 s on 16 vCPUs (AMD EPYC).", "Together these used 22 vCPU-minutes."]}}